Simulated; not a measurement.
{"formula": "LaScSi", "space_group": "I4/mmm", "property": "surface energy and work function", "of": {"face": "(1 0 1)", "termination": "half a plane of Sc, with La at 0.75 Å beneath it as cut"}, "method": {"name": "r²SCAN on a slab", "program": "dft", "known_error": "In our r²SCAN tests on four faces of Fe and Ni, work functions were 0.25 to 1.0 eV too low, and Fe's mean surface energy matched measurement; other magnets' are untested."}, "notes": ["The slab was started in the crystal's magnetic order, and no other was tried at the face.", "The surface stress is rough: in our test on one face of a metal, it went from 0.8 to 1.9 N/m with the mesh and the thickness.", "The cut leaves half of one plane on each side, and a face that ends in a whole plane can have very different values.", "The slab is bare and stoichiometric. A learned potential (PET-OMat) chose its cut and starting positions, from which r²SCAN relaxed it. A reconstruction may have been missed, and no other thickness was tried.", "The remaining notes are on the crystal's structure and ground state.", "r²SCAN can give a metal moments that are too large, or that the real one lacks, and can choose the wrong order."], "structure": {"cell": {"a": 4.352, "c": 16.28}, "sites": [["La", "4e", 0, 0, 0.177], ["Sc", "4c", 0, 0.5, 0], ["Si", "4e", 0, 0, 0.3826]], "relaxed_in": "r²SCAN", "starting_structure": "a calculated one from the Materials Project", "slab": {"atoms": 36, "thickness_A": 12.6, "surface_cell": {"a": 4.35, "b": 16.85, "gamma": 90.0}}}, "values": {"surface_energy_J_per_m2": 1.28, "work_function_eV": 2.67, "tensile_surface_stress_averaged_over_directions_N_per_m": 1.4, "outer_atoms_move_out_from_slab_middle_A": {"Sc": -0.13}}, "ground_state": {"method": "r²SCAN", "program": "dft", "energy_above_hull_meV_per_atom": 0, "magnetic_order": "ferromagnetic"}, "notes_on_the_results": {"notes": ["The cut breaks 10.9 La–Sc (3.61 Å), 10.9 La–Si (3.23 Å), 5.5 La–La (3.89 Å), 5.5 Sc–Sc (3.08 Å) and 5.5 Sc–Si (2.90 Å) bonds per nm², for the two new faces together.", "Another cut of this face gives 1.32 J/m², as the mean of its two sides.", "Another cut of this face gives 1.28 J/m², as the mean of its two sides."]}, "run_times": {"this_property": ["The learned potential PET-OMat, first guess at the structure, which DFT may not use (6 atoms): 8 s on 4 vCPUs (Intel Xeon).", "The learned potential PET-OMat, screening and relaxations of candidate slabs, 3 runs (at most 96 atoms): from 24 s (1 face) to 79 s (12 faces) on 16 vCPUs, summing to 2.3 min.", "r²SCAN relaxation in a fixed cell, 6 runs (spin-polarised, cell with vacuum): from 18 s (12 atoms, 81 k-points, 4 steps) to 6.4 min (24 atoms, 36 k-points, 5 steps) on 16 vCPUs (AMD EPYC), summing to 22 min.", "r²SCAN single point, 11 runs (spin-polarised): from 22 s (12 atoms, 169 k-points, cell with vacuum) to 7.3 min (24 atoms, 78 k-points, cell with vacuum) on 16 vCPUs (AMD EPYC), summing to 30 min.", "Together these used 15 vCPU-hours.", "These runs were for 6 cuts of its faces together."]}}